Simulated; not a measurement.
{"series": "Reduction of M(VI) with 4 × fluoride, at a net charge of 0, to M(V), with no proton", "what_changes": "the element M", "about": "These values are gathered from the members' own records, and the series may have further members that aren't given here. A pair of members is compared in the methods that have both. The methods disagree on it if two put it in opposite orders, each by more than any stated margin, and it's otherwise too close to tell if one is within that margin. Signs are counted likewise. A percentage is null where the mean size is within the margin. Agreement between methods doesn't show that they're right.", "quantities": [{"quantity": "standard potential against the hydrogen electrode, in V, with 12 outer waters", "methods_and_checks": ["Single points in def2-TZVPD and SMD water, with any CCSD(T) in a local approximation (DLPNO) and near its basis limit, on B3LYP-D4's structures and vibrations of the lowest forms that a learned potential proposed, at 25 °C. Any CCSD(T) has ωB97M-V's outer waters. All methods share their arrangements, which scatter by about 6 kJ/mol a solute, so small differences between members may be chance. Against 76 potentials that were measured, or follow from measured constants, ωB97M-V's values with 12 outer waters were 0.20 V off on average (34% of their mean size), with a mean error of +0.12. The other methods' average misses were: PBE0-D3(BJ) 0.19, r²SCAN-D4 0.31, CCSD(T) 0.08 (on 12). Between like-charged cases that differ only in the ion or the ligand, the 104 changes were off by 35% of their measured mean size, and 96% of the 83 of 0.2 V or more had the right sign. Within one oxidation state, the 46 changes were off by 14% of their measured mean size, and 100% of the 35 of 0.2 V or more had the right sign. The check of ωB97M-V, whose marks were 0.3 V, 50% and 85%, was passed."], "members": [{"member": "Mo", "note": "[MoOF₄(H₂O)] + e⁻ ⇌ [MoOF₄(H₂O)]⁻.", "ωB97M-V": 1.39, "PBE0-D3(BJ)": 1.2, "r²SCAN-D4": 0.81}, {"member": "W", "note": "[WOF₄(H₂O)] + e⁻ ⇌ [WOF₄(H₂O)]⁻.", "ωB97M-V": 0.21, "PBE0-D3(BJ)": 0.11, "r²SCAN-D4": -0.2}], "agreement": {"margin": 0.05, "all methods": {"on_each_member's_sign": {"agree": 1, "disagree": 1}, "on_each_pair's_order": {"agree": 1, "disagree": 0}}, "PBE0-D3(BJ) against ωB97M-V": {"on_each_member's_sign": {"agree": 2, "disagree": 0}, "on_each_pair's_order": {"agree": 1, "disagree": 0}, "mean_difference": -0.145, "mean_absolute_difference_as_percent_of_the_mean_size": 18.1, "mean_absolute_difference_in_changes_between_members_as_percent_of_their_mean_size": 7.6}, "r²SCAN-D4 against ωB97M-V": {"on_each_member's_sign": {"agree": 1, "disagree": 1}, "on_each_pair's_order": {"agree": 1, "disagree": 0}, "mean_difference": -0.495, "mean_absolute_difference_as_percent_of_the_mean_size": 61.9, "mean_absolute_difference_in_changes_between_members_as_percent_of_their_mean_size": 14.4}}}, {"quantity": "standard potential against the hydrogen electrode, in V, with no outer waters", "methods_and_checks": ["Single points in def2-TZVPD and SMD water, with any CCSD(T) in a local approximation (DLPNO) and near its basis limit, on B3LYP-D4's structures and vibrations of the lowest forms that a learned potential proposed, at 25 °C. Each species' form was chosen by ωB97M-V, allowing for outer waters, and so needn't be its lowest without them, or in another method. Against 76 potentials that were measured, or follow from measured constants, ωB97M-V's values with no outer waters were 0.47 V off on average (83% of their mean size), with a mean error of +0.43. The other methods' average misses were: PBE0-D3(BJ) 0.36, r²SCAN-D4 0.27, LC-ωPBE-D3(BJ) 0.44, CCSD(T) 0.29 (on 12). Between like-charged cases that differ only in the ion or the ligand, the 104 changes were off by 29% of their measured mean size, and 99% of the 83 of 0.2 V or more had the right sign. Within one oxidation state, the 46 changes were off by 18% of their measured mean size, and 100% of the 35 of 0.2 V or more had the right sign. The check of ωB97M-V, whose marks were 0.3 V, 50% and 85%, was missed."], "members": [{"member": "Mo", "note": "[MoOF₄(H₂O)] + e⁻ ⇌ [MoOF₄(H₂O)]⁻.", "ωB97M-V": 1.23, "PBE0-D3(BJ)": 0.92, "r²SCAN-D4": 0.52, "LC-ωPBE-D3(BJ)": 1.12}, {"member": "W", "note": "[WOF₄(H₂O)] + e⁻ ⇌ [WOF₄(H₂O)]⁻.", "ωB97M-V": 0.15, "PBE0-D3(BJ)": -0.11, "r²SCAN-D4": -0.4, "LC-ωPBE-D3(BJ)": 0.04}], "agreement": {"margin": 0.05, "all methods": {"on_each_member's_sign": {"agree": 1, "disagree": 1}, "on_each_pair's_order": {"agree": 1, "disagree": 0}}, "PBE0-D3(BJ) against ωB97M-V": {"on_each_member's_sign": {"agree": 1, "disagree": 1}, "on_each_pair's_order": {"agree": 1, "disagree": 0}, "mean_difference": -0.285, "mean_absolute_difference_as_percent_of_the_mean_size": 41.3, "mean_absolute_difference_in_changes_between_members_as_percent_of_their_mean_size": 4.6}, "r²SCAN-D4 against ωB97M-V": {"on_each_member's_sign": {"agree": 1, "disagree": 1}, "on_each_pair's_order": {"agree": 1, "disagree": 0}, "mean_difference": -0.63, "mean_absolute_difference_as_percent_of_the_mean_size": 91.3, "mean_absolute_difference_in_changes_between_members_as_percent_of_their_mean_size": 14.8}, "LC-ωPBE-D3(BJ) against ωB97M-V": {"on_each_member's_sign": {"agree": 1, "disagree": 0, "too_close_to_tell": 1}, "on_each_pair's_order": {"agree": 1, "disagree": 0}, "mean_difference": -0.11, "mean_absolute_difference_as_percent_of_the_mean_size": 15.9, "mean_absolute_difference_in_changes_between_members_as_percent_of_their_mean_size": 0.0}}}]}